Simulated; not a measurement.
{"material": "amorphous SiO₂/largely crystalline HfO₂ with an oxide layer of 75% Ga and 25% Ba", "family": "dipole layers between amorphous silica and largely crystalline hafnia", "design": {"dopant": "Ga", "codopant": "Ba", "share": 25}, "added_cations_1e14_per_cm2": {"Ba": 1.81, "Ga": 5.44}, "method": "Learned potentials made this structure. NEP89 quenched the two films, and PET-MAD relaxed them, and then, with every mass set to 25 u, melted the middle of the stack at 5000 K, held it at 3200 K for 4.5 ps, cooled it to 1400 K in 9 ps and then to 100 K, and relaxed it. r²SCAN at 500 eV (PAW, Γ point, dipole correction) then relaxed it for up to 12 steps, towards 0.12 eV/Å. Atoms tagged 0 stayed where the potentials put them, and those tagged 2 moved as one body. The undoped stacks' and crystalline oxides' values were calculated beforehand in the DFT code, with the same PAW files. A threshold shift is the vacuum step of a blank, which is the same stack with a layer of HfO₂, less this stack's.", "check_against_measurements": "This method missed its check: for six elements, differences between mean shifts were 0.32 V off, where 0.25 was allowed and predicting no change gives 0.44. That supports a large change's direction, and not its size. The other quantities are unchecked. No measured shift was compared for Ba. No measured shift was compared for Ga.", "limits": "There is no silicon channel, gate metal or fixed charge, and the layer was put at the interface by hand. The potentials have no explicit long-range electrostatics. PET-MAD's energies favour large dipoles more than r²SCAN's do, so it probably exaggerates differences between layers. The slab's free faces can set its gap. The melt's height is fixed by an assumed volume for each oxide, which the added thickness mostly repeats.", "note": "This is one small glass. Its step scatters from glass to glass by 0.6 to 1.2 V, depending on the layer, so only the mean of many is a prediction. A state's shares are as the DFT code divides it among the atoms, and another division would give other shares.", "zero_of_the_shifts": "The blank only adds HfO₂ to HfO₂, which should shift nothing, yet its vacuum step lies 0.26 ± 0.05 V from that of the stack with no layer, for an unknown cause. So the zero of these shifts is unsure by about that much, and those from the blank were mostly more negative than the measured ones.", "threshold_shift_of_all_cells_V": {"mean": -0.39, "standard_error": 0.079, "cells": 128, "mean_from_the_stack_with_no_layer": -0.126}, "r2SCAN": {"vacuum_step_hafnia_less_silica_eV": -2.434, "slab_gap_eV": 3.412, "highest_filled_state_shares": {"O": 0.95, "Si": 0.04, "Hf": 0.0, "Ga": 0.01, "Ba": 0.0}, "lowest_empty_state_shares": {"O": 0.4, "Si": 0.0, "Hf": 0.59, "Ga": 0.0, "Ba": 0.0}, "threshold_shift_V": 1.343, "largest_force_left_eV_per_angstrom": 0.107, "dopants": {"Ba": {"effective_coordination_number": 6.17, "oxygen_bond_angstrom": 2.764, "share_of_its_oxygens_on_Si": 0.21, "share_of_its_oxygens_on_Hf": 0.64}, "Ga": {"effective_coordination_number": 4.01, "oxygen_bond_angstrom": 1.858, "share_of_its_oxygens_on_Si": 0.53, "share_of_its_oxygens_on_Hf": 0.42}}, "Si_O_Si_bridges": 42, "oxygens_on_one_Si": 12, "O_O_bonds": 0}, "structure_from_the_learned_potentials": {"cell_angstrom": [10.5, 10.5, 29.0], "elements": "O O O Si O O Si Si O O O O O O Si O O Si Si O O O Si O O Si Si Si Si O O O Si Si O O O O O O O O O Si O Si O O O O O O Si Si Si O Si O Si O Si O O Si O Si Si O O O O O O O Hf Hf O O O Hf O O O Hf O Hf Hf O O O O Hf O Hf O O Hf O Hf O Hf O O Hf O Hf O O O O O O Hf O O O O Hf Hf Hf O O O O O Hf O Hf O O O Hf Hf Hf O O Hf O Hf O O O O O Ga Ga O O O Ba Ga O O O Ba O O O O Ga Ga O Ga", "tags": "0101010001001100011110011111000000101000011100110011001110000000111100112121111221111222211111112111122221221222211122112221111212112112212211211111111111111111111", "positions_angstrom": [[1.491, 1.993, 8.83], [2.412, 4.4, 10.151], [9.067, 2.102, 5.325], [4.985, 8.424, 11.893], [9.126, 8.83, 7.482], [1.728, 5.837, 15.756], [10.117, 4.784, 8.206], [3.852, 3.66, 6.494], [1.049, 8.034, 7.549], [4.875, 8.46, 10.277], [8.272, 7.332, 5.482], [5.706, 0.946, 8.052], [7.483, 2.148, 9.761], [0.488, 10.07, 9.052], [5.2, 6.271, 7.108], [8.322, 10.027, 5.287], [3.523, 3.583, 8.054], [0.829, 0.898, 9.87], [2.469, 4.458, 16.152], [2.017, 3.103, 12.27], [2.18, 5.881, 12.385], [2.605, 4.09, 5.581], [10.39, 8.672, 8.485], [1.783, 0.66, 11.209], [7.113, 5.117, 10.839], [8.561, 2.053, 10.974], [7.427, 9.945, 11.46], [8.702, 4.929, 11.028], [1.323, 4.971, 5.956], [8.034, 4.657, 5.678], [4.728, 7.453, 6.102], [4.507, 6.543, 8.556], [7.152, 0.854, 8.803], [3.943, 8.838, 6.398], [2.449, 7.58, 10.024], [4.949, 4.838, 6.404], [9.74, 4.709, 9.768], [9.481, 3.463, 7.502], [6.614, 1.457, 5.606], [8.233, 0.871, 7.584], [0.058, 4.29, 5.216], [7.281, 10.106, 9.838], [3.856, 1.495, 13.027], [3.792, 7.856, 9.218], [1.112, 4.947, 7.584], [1.286, 8.006, 5.936], [9.947, 1.5, 10.423], [3.641, 2.163, 10.372], [4.82, 10.1, 5.971], [6.773, 6.34, 7.369], [8.786, 3.437, 11.799], [9.9, 7.808, 9.765], [9.26, 3.594, 5.885], [5.319, 1.043, 6.461], [2.733, 3.03, 9.308], [6.028, 9.663, 12.237], [2.857, 1.774, 11.766], [9.29, 6.03, 7.567], [9.034, 8.709, 5.858], [0.013, 8.662, 5.208], [8.076, 6.075, 6.485], [2.578, 8.879, 5.548], [1.52, 6.485, 5.459], [8.101, 0.973, 5.961], [8.462, 8.767, 11.8], [2.676, 4.523, 11.764], [9.696, 7.769, 11.386], [4.31, 4.286, 12.26], [3.565, 8.89, 7.977], [4.25, 2.17, 6.065], [3.524, 8.669, 12.598], [7.966, 0.917, 12.034], [6.895, 5.361, 23.085], [2.556, 6.783, 18.098], [4.183, 5.598, 23.185], [2.878, 8.517, 19.202], [3.028, 3.721, 14.873], [1.052, 9.029, 18.597], [3.704, 4.486, 17.29], [4.3, 1.695, 23.225], [8.207, 0.246, 23.227], [1.599, 1.062, 16.881], [5.059, 3.624, 19.498], [9.235, 8.55, 19.306], [2.4, 3.564, 19.771], [6.965, 7.288, 22.399], [1.401, 3.554, 21.616], [5.262, 7.311, 23.618], [10.481, 3.478, 23.204], [5.525, 0.428, 19.932], [1.265, 3.638, 16.934], [0.273, 10.15, 16.829], [9.59, 8.36, 17.259], [1.117, 2.148, 18.503], [8.227, 1.312, 20.8], [10.424, 7.145, 19.962], [9.558, 9.068, 23.02], [2.784, 6.765, 20.458], [9.307, 5.385, 19.567], [5.195, 6.581, 18.739], [8.51, 2.209, 18.902], [8.024, 8.046, 23.792], [8.31, 6.171, 21.254], [9.173, 5.098, 22.779], [5.69, 1.945, 21.792], [4.113, 1.876, 19.859], [2.714, 2.104, 22.143], [4.894, 5.385, 21.37], [6.164, 10.067, 15.97], [2.329, 5.01, 22.622], [2.978, 10.487, 23.384], [8.482, 9.002, 21.31], [6.385, 3.866, 21.637], [10.006, 0.707, 18.608], [3.217, 9.393, 21.053], [7.713, 3.938, 19.973], [10.256, 6.758, 23.265], [4.173, 8.925, 22.854], [3.777, 5.39, 19.302], [5.69, 0.002, 17.94], [4.63, 3.645, 23.699], [5.491, 0.006, 23.345], [8.018, 3.285, 22.683], [10.049, 5.691, 17.63], [8.039, 6.939, 18.88], [5.389, 3.198, 17.161], [7.166, 7.109, 15.995], [9.385, 1.79, 22.562], [9.283, 6.233, 11.806], [0.206, 0.34, 23.172], [10.127, 3.462, 19.179], [0.96, 7.141, 17.02], [6.827, 0.105, 21.719], [7.834, 9.039, 16.259], [9.154, 2.634, 16.956], [2.876, 7.338, 23.08], [1.687, 0.208, 21.651], [1.397, 8.781, 15.9], [1.293, 6.816, 21.873], [5.798, 8.759, 21.452], [0.375, 1.804, 21.122], [0.079, 5.066, 21.227], [0.835, 8.784, 21.988], [2.321, 0.904, 19.704], [2.144, 7.621, 11.824], [9.972, 4.202, 16.534], [6.708, 4.756, 16.93], [6.364, 4.622, 13.874], [5.445, 2.514, 15.308], [3.555, 10.066, 14.924], [4.421, 3.169, 13.872], [6.796, 1.868, 17.849], [5.607, 7.079, 12.481], [9.166, 10.34, 15.571], [8.01, 2.092, 14.617], [0.495, 8.266, 12.17], [4.14, 9.281, 17.917], [4.237, 1.614, 17.896], [9.036, 4.66, 15.028], [5.93, 5.343, 12.211], [7.377, 5.374, 15.2], [7.48, 9.494, 18.213], [6.672, 6.438, 17.761]]}, "structure_after_r2SCAN": {"cell_angstrom": [10.5, 10.5, 29.0], "elements": "O O O Si O O Si Si O O O O O O Si O O Si Si O O O Si O O Si Si Si Si O O O Si Si O O O O O O O O O Si O Si O O O O O O Si Si Si O Si O Si O Si O O Si O Si Si O O O O O O O Hf Hf O O O Hf O O O Hf O Hf Hf O O O O Hf O Hf O O Hf O Hf O Hf O O Hf O Hf O O O O O O Hf O O O O Hf Hf Hf O O O O O Hf O Hf O O O Hf Hf Hf O O Hf O Hf O O O O O Ga Ga O O O Ba Ga O O O Ba O O O O Ga Ga O Ga", "tags": "0101010001001100011110011111000000101000011100110011001110000000111100112121111221111222211111112111122221221222211122112221111212112112212211211111111111111111111", "positions_angstrom": [[1.491, 1.993, 8.83], [2.319, 4.391, 10.1], [9.067, 2.102, 5.325], [5.003, 8.38, 11.87], [9.126, 8.83, 7.482], [1.623, 5.569, 15.442], [10.117, 4.784, 8.206], [3.852, 3.66, 6.494], [1.049, 8.034, 7.549], [4.884, 8.457, 10.261], [8.272, 7.332, 5.482], [5.706, 0.946, 8.052], [7.483, 2.147, 9.751], [0.455, 10.076, 9.048], [5.2, 6.271, 7.108], [8.322, 10.027, 5.287], [3.523, 3.583, 8.054], [0.833, 0.893, 9.854], [2.442, 4.244, 15.863], [2.009, 3.033, 12.18], [2.144, 5.824, 12.371], [2.605, 4.09, 5.581], [10.39, 8.672, 8.485], [1.819, 0.606, 11.153], [7.122, 5.112, 10.709], [8.57, 2.05, 10.948], [7.436, 9.908, 11.415], [8.696, 4.919, 10.989], [1.323, 4.971, 5.956], [8.034, 4.657, 5.678], [4.728, 7.453, 6.102], [4.507, 6.543, 8.556], [7.152, 0.854, 8.803], [3.943, 8.838, 6.398], [2.46, 7.558, 10.027], [4.949, 4.838, 6.404], [9.768, 4.702, 9.771], [9.481, 3.463, 7.502], [6.614, 1.457, 5.606], [8.233, 0.871, 7.584], [0.058, 4.29, 5.216], [7.279, 10.083, 9.806], [3.953, 1.456, 12.859], [3.792, 7.854, 9.21], [1.112, 4.947, 7.584], [1.286, 8.006, 5.936], [9.978, 1.522, 10.447], [3.652, 2.164, 10.287], [4.82, 10.1, 5.971], [6.773, 6.34, 7.369], [8.746, 3.436, 11.771], [9.926, 7.786, 9.76], [9.26, 3.594, 5.885], [5.319, 1.043, 6.461], [2.705, 3.036, 9.274], [6.058, 9.609, 12.222], [2.892, 1.737, 11.668], [9.29, 6.03, 7.567], [9.034, 8.709, 5.858], [0.013, 8.662, 5.208], [8.076, 6.075, 6.485], [2.578, 8.879, 5.548], [1.52, 6.485, 5.459], [8.101, 0.973, 5.961], [8.485, 8.752, 11.764], [2.623, 4.484, 11.699], [9.709, 7.737, 11.373], [4.272, 4.271, 12.056], [3.565, 8.89, 7.977], [4.25, 2.17, 6.065], [3.547, 8.599, 12.584], [7.974, 0.882, 11.975], [6.739, 5.1, 22.744], [2.458, 6.552, 17.752], [4.027, 5.337, 22.844], [2.754, 8.276, 18.854], [3.069, 3.528, 14.612], [0.924, 8.745, 18.255], [3.665, 4.294, 17.005], [4.144, 1.434, 22.883], [8.051, -0.015, 22.886], [1.47, 0.781, 16.547], [4.938, 3.353, 19.216], [9.181, 8.385, 18.954], [2.284, 3.293, 19.435], [6.809, 7.027, 22.058], [1.245, 3.293, 21.275], [5.106, 7.05, 23.277], [10.325, 3.217, 22.863], [5.401, 0.173, 19.607], [1.266, 3.388, 16.638], [0.12, 9.887, 16.474], [9.472, 8.094, 16.898], [0.953, 1.89, 18.134], [8.09, 1.042, 20.476], [10.286, 6.908, 19.654], [9.402, 8.807, 22.679], [2.635, 6.533, 20.123], [9.176, 5.166, 19.237], [5.087, 6.323, 18.451], [8.426, 1.926, 18.64], [7.868, 7.785, 23.45], [8.154, 5.91, 20.913], [9.017, 4.836, 22.438], [5.534, 1.683, 21.45], [3.958, 1.61, 19.527], [2.558, 1.843, 21.802], [4.737, 5.124, 21.029], [6.072, 9.844, 15.67], [2.173, 4.749, 22.281], [2.822, 10.226, 23.043], [8.326, 8.74, 20.969], [6.229, 3.605, 21.296], [9.831, 0.284, 18.362], [3.072, 9.156, 20.711], [7.59, 3.666, 19.649], [10.1, 6.496, 22.924], [4.017, 8.664, 22.513], [3.649, 5.156, 19.001], [5.616, -0.254, 17.633], [4.474, 3.384, 23.358], [5.335, -0.256, 23.004], [7.862, 3.024, 22.342], [9.97, 5.417, 17.311], [7.958, 6.725, 18.551], [5.337, 2.987, 16.952], [7.036, 6.827, 15.69], [9.228, 1.529, 22.22], [9.249, 6.216, 11.802], [0.049, 0.079, 22.831], [10.015, 3.209, 18.908], [0.856, 6.896, 16.672], [6.671, -0.156, 21.378], [7.701, 8.75, 15.917], [9.384, 2.215, 16.735], [2.72, 7.077, 22.739], [1.531, -0.053, 21.31], [1.283, 8.547, 15.586], [1.137, 6.554, 21.532], [5.642, 8.498, 21.11], [0.217, 1.543, 20.787], [-0.07, 4.813, 20.894], [0.679, 8.523, 21.646], [2.163, 0.646, 19.347], [2.148, 7.566, 11.82], [9.962, 3.907, 16.252], [6.715, 4.496, 16.736], [6.239, 4.414, 13.645], [5.444, 2.337, 15.124], [3.423, 10.104, 14.797], [4.557, 3.132, 13.659], [6.771, 1.614, 17.532], [5.641, 7.019, 12.42], [9.024, 10.036, 15.212], [7.928, 1.779, 14.492], [0.499, 8.21, 12.185], [4.031, 9.064, 17.596], [4.168, 1.368, 17.573], [8.925, 4.303, 14.811], [5.873, 5.294, 12.009], [7.304, 5.084, 14.983], [7.37, 9.214, 17.886], [6.577, 6.216, 17.489]]}, "run_times": ["melt and quench of 2 cells with the learned potential PET-MAD, 64 runs (163 atoms): 2,168 to 7,586 s each on 4 vCPUs (AMD EPYC, Intel Xeon).", "r²SCAN relaxation, 128 runs (163 atoms): 116 to 710 s each on 16 vCPUs (AMD EPYC, Intel Xeon).", "HSE06 single point, 4 runs (163 atoms): 454 to 679 s each on 16 vCPUs (AMD EPYC)."]}